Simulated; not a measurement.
{"what": "The least recoil energy that knocks SiBr off a surface, as in sputtering and in the ion step of plasma atomic layer etching", "surface": "Si(100)-(2×1), with one H on each dimer atom, then modified (H replaced by Br: 6 in the cell, or 5.1 per nm²)", "kick": "It's given to the group SiBr, led by its Si, along the outward normal. All its atoms get the same velocity, whereas a real collision usually hits one. Of a recoil of the Si alone, only 26% would be the motion of the group as a whole, so its threshold could be quite different.", "series": "Other records change the material, its ending, the modifier, its coverage, the kicked atoms or the angle.", "method": "Born–Oppenheimer molecular dynamics in plane-wave PAW DFT, with r²SCAN in VASP, a cutoff of 400 eV and no dipole correction. It has a shifted 2×2 mesh, Gaussian smearing of 0.08 eV, whose free energy it follows, and the PAW files Br, H and Si.", "search": "The kicked atoms are given one common velocity, and the rest start still, at 0 K. Velocity Verlet moves them on VASP's forces, with no thermostat and a time step that keeps each move under about 0.1 Å. As bonds stretch, the electrons are solved again from spin-polarised starts, and a lower state is taken. A trial near the threshold then goes back to about where that state became the lower. The energy that it still gains is added to the outward motion of the kicked atoms and their ligands. A trial ends once the leading atom has turned back, or has come clear, with whatever it carries, by 2.5 Å more than the covalent radii's sum and at least 4 Å, or by 0.8 Å less once it's over the whole slab and pulled by under 0.2 eV/Å. One that does neither in 1.6 ps or 700 steps, or that nears the slab's next image, counts as not leaving. One that is clear counts as leaving if it has energy to spare. That is its kinetic energy along the normal, less the binding that remains and the numerical drift of the total energy, of which a hot molecule, or one with atoms that weren't kicked, is charged only its rise's share. The binding comes from the slab and the fragment calculated apart, each neutral and as it stands. Kicks are tried until one that takes it off and one that doesn't lie within 6%. That assumes that a stronger kick never does less, which can fail where the atom runs into others or can take them with it. Where that seemed likely, a weaker kick was tried too.", "limits": "This is one site and one direction, and counts only the first flight. What leaves is taken to be neutral, and the electrons stay in their lowest state that was found. Their total spin is free to change, which a real flight may be too quick for, and would then cost more. There are no vibrations, which would spread the threshold, and no spin–orbit coupling, which would lower it for a heavy open-shell atom. It isn't the ion energy at which sputtering begins, since an ion passes on only part of its energy, and that has to be turned outwards.", "check_against_measurements": "Three thresholds in r²SCAN were checked against electron-beam damage. A threshold's largest part is the energy to free an atom, which was checked by 24 elements' cohesive energies, without zero-point or spin–orbit terms. In r²SCAN those are a mean of 0.36 eV (6%) off, and the differences between elements 0.51 eV (25%), of which 94% have the right sign. The three thresholds meet the marks that were set beforehand, but those differences miss theirs, of 20%, so a comparison between elemental solids is rough. Si's own cohesive energy is 4.67 eV, 0.2% over its sublimation enthalpy at 298 K (CODATA, 1989). Its bonds to other elements weren't checked.", "slab": "Br₆H₁₈Si₅₆, over 118 Å². The slab was cut from the bulk crystal, with 7 atomic layers and an H-capped back. The lowest 2 layers and their H are held. Of the surface before its modification: This is the flat monohydride, whereas a wafer that was last cleaned in HF is rougher and richer in H. The modified layer is the lowest, in r²SCAN+rVV10 in our DFT code, of those that learned potentials proposed after 5,943 trial structures. A plasma leaves a layer that is less ordered, and often thicker. Its lattice is r²SCAN+rVV10's, from our DFT code. Its free atoms were relaxed in r²SCAN in VASP, to a largest force of 0.03 eV/Å.", "threshold_in_r²SCAN": {"eV": 17.1, "between_eV": [16.61, 17.54], "found": "as the middle of those two kicks, to within 2.7%", "the_Si_leaves_just_above_it_as": "SiBr", "ratio_to_the_frozen_removal_energy": 2.74}, "doubts": ["Some of these results are doubtful; see the notes after them."], "the_kicked_atoms": {"about": "In r²SCAN, before the kick. Bonds are judged by distance, up to 1.25 times the covalent radii's sum, but none is counted between a compound's cations, and only one for an H on a non-metal. Bader's charges scatter by about 0.1 e between like atoms, and divide a bond between the host's own atoms unreliably.", "kicked_mass_Da": 108.0, "depth_of_the_Si_under_the_highest_atom_Å": 2.08, "bonds_to_the_rest_Å": {"Si–Si": [2.35, 2.35, 2.43]}, "bonds_within_the_group_Å": {"Si–Br": [2.23]}, "Bader_charges_e": {"the_kicked_Si": 0.58, "the_whole_group": -0.07, "mean_of_the_atoms_that_hold_it": {"Si": 0.21}}, "the_slab's_gap_on_these_k_points_eV": 1.59}, "frozen_removal_energy": {"about": "The energy to take the kicked atoms far away with every atom frozen, theirs and the slab's, as single points on the r²SCAN structure. The slab and the free atoms are each neutral, and each the lowest that a few starting spins led to. The other methods start from r²SCAN's electronic states, and only rVV10 has long-range dispersion. Nothing relaxes, so it's more than a desorption energy.", "eV": {"r²SCAN": 6.23, "r²SCAN+rVV10": 6.52, "PBEsol": 6.17, "RPBE": 5.35, "HSE06": 6.27}, "the_methods": "agree that it costs energy", "spread_eV": 1.17, "spread_%_of_r²SCAN's": 18.7, "moments_in_r²SCAN_μB": {"free SiBr": 1, "the slab that is left": 1.0}}, "trials_in_r²SCAN": [{"kick_eV": 9.018, "outcome": "the Si turned back", "kicked_atoms_that_tore_off_the_Si": ["Br"], "after_fs": 87, "steps_calculated": 44, "highest_rise_of_the_group's_centre_Å": 2.33, "gained_by_changes_of_spin_state_eV": 0.02, "drift_of_the_total_energy_%_of_the_kick": 0.5}, {"kick_eV": 11.27, "outcome": "the Si turned back", "kicked_atoms_that_tore_off_the_Si": ["Br"], "after_fs": 80, "steps_calculated": 46, "highest_rise_of_the_group's_centre_Å": 2.57, "gained_by_changes_of_spin_state_eV": 0.02, "drift_of_the_total_energy_%_of_the_kick": 0.4}, {"kick_eV": 14.09, "outcome": "the Si turned back", "kicked_atoms_that_tore_off_the_Si": ["Br"], "others_that_flew_clear_and_were_taken_out": ["Br, with 6.33 eV along the normal"], "after_fs": 82, "steps_calculated": 53, "highest_rise_of_the_group's_centre_Å": 3.05, "gained_by_changes_of_spin_state_eV": 0.02, "drift_of_the_total_energy_%_of_the_kick": 0.3}, {"kick_eV": 15.72, "outcome": "the Si turned back", "kicked_atoms_that_tore_off_the_Si": ["Br"], "others_that_flew_clear_and_were_taken_out": ["Br, with 6.78 eV along the normal"], "after_fs": 93, "steps_calculated": 48, "highest_rise_of_the_group's_centre_Å": 3.44, "gained_by_changes_of_spin_state_eV": 0.02, "drift_of_the_total_energy_%_of_the_kick": 0.4}, {"kick_eV": 16.61, "outcome": "the Si turned back", "kicked_atoms_that_tore_off_the_Si": ["Br"], "others_that_flew_clear_and_were_taken_out": ["Br, with 6.63 eV along the normal"], "after_fs": 105, "steps_calculated": 55, "highest_rise_of_the_group's_centre_Å": 3.8, "gained_by_changes_of_spin_state_eV": 0.03, "drift_of_the_total_energy_%_of_the_kick": 0.4}, {"kick_eV": 17.54, "outcome": "SiBr leaves", "after_fs": 107, "steps_calculated": 68, "highest_rise_of_the_group's_centre_Å": 4.68, "kinetic_energy_along_the_normal_eV": 7.9, "binding_that_remains_eV": 0.2, "spare_eV": 7.6, "gained_by_changes_of_spin_state_eV": 0.03, "drift_of_the_total_energy_%_of_the_kick": 0.5}, {"kick_eV": 21.84, "outcome": "SiBr leaves", "after_fs": 82, "steps_calculated": 61, "highest_rise_of_the_group's_centre_Å": 4.37, "kinetic_energy_along_the_normal_eV": 13.61, "binding_that_remains_eV": 0.19, "spare_eV": 13.34, "gained_by_changes_of_spin_state_eV": 0.06, "drift_of_the_total_energy_%_of_the_kick": 0.4}], "the_slowest_flight_that_left": {"about": "In r²SCAN, after the kick of 17.54 eV. The rise, the kinetic energy and the pull are along the normal, for the centre of mass of the kicked atoms with any ligands that hung on them, less any that have broken away. Their moment is that within the PAW spheres, which hold only part of it.", "columns": ["fs", "rise_Å", "kinetic_energy_eV", "the_cell's_potential_energy_eV", "pull_back_eV_per_Å", "moment_μB"], "rows": [[9.35, 0.52, 16.58, 0.92, 3.37, 0.0], [19.14, 1.03, 14.44, 2.72, 4.64, 0.0], [29.24, 1.53, 12.18, 4.46, 4.11, 0.0], [39.75, 2.0, 10.93, 5.53, 2.17, 0.24], [52.6, 2.56, 9.9, 6.59, 1.73, 0.15], [64.23, 3.04, 9.09, 7.56, 1.64, 0.13], [76.58, 3.52, 8.46, 8.44, 1.0, 0.24], [89.65, 4.03, 8.09, 9.0, 0.5, 0.26], [102.85, 4.52, 7.92, 9.09, 0.18, 0.26]], "hardest_pull_eV_per_Å": 4.72, "at_a_rise_of_Å": 1.2, "as_SiBr_comes_clear": {"angle_from_the_normal_deg": 5, "kinetic_energy_of_its_sideways_motion_eV": 0.05, "kinetic_energy_of_its_rotation_and_vibration_eV": 0.13, "kinetic_energy_of_the_slab_eV": 0.53, "largest_move_of_an_atom_of_the_slab_Å": 0.49}}, "tests_of_the_method": {"The frozen removal energy in r²SCAN on a Γ-centred 3×3 mesh": {"eV": 6.23, "difference_eV": 0.0, "difference_%": 0.0}, "The frozen removal energy in r²SCAN with harder or semicore PAW files at 600 eV": {"eV": 6.23, "difference_eV": 0.0, "difference_%": 0.0}}, "structure": {"about": "In Å, with atoms counted from 0.", "cell": [[10.872, 0.0, 0.0], [0.0, 10.872, 0.0], [0.0, 0.0, 25.0]], "symbols": ["Si", "Si", "Si", "Si", "Si", "Si", "Si", "Si", "Si", "Si", "Si", "Si", "Si", "Si", "Si", "Si", "H", "H", "H", "H", "H", "H", "H", "H", "H", "H", "H", "H", "H", "H", "H", "H", "Si", "Si", "Si", "Si", "Si", "Si", "Si", "Si", "Si", "Si", "Si", "Si", "Si", "Si", "Si", "Si", "Si", "Si", "Si", "Si", "Si", "Si", "Si", "Si", "Si", "Si", "Si", "Si", "Si", "Si", "Si", "Si", "Si", "Si", "Si", "Si", "Si", "Si", "Si", "Si", "H", "Br", "Br", "Br", "H", "Br", "Br", "Br"], "positions": [[5.436, 5.436, 2.928], [8.154, 8.154, 2.928], [5.436, 0.0, 2.928], [8.154, 2.718, 2.928], [0.0, 5.436, 2.928], [2.718, 8.154, 2.928], [0.0, 0.0, 2.928], [2.718, 2.718, 2.928], [9.513, 6.795, 4.287], [1.359, 9.513, 4.287], [9.513, 1.359, 4.287], [1.359, 4.077, 4.287], [4.077, 6.795, 4.287], [6.795, 9.513, 4.287], [4.077, 1.359, 4.287], [6.795, 4.077, 4.287], [4.63, 4.63, 2.006], [6.242, 6.242, 2.006], [7.348, 7.348, 2.006], [8.959, 8.959, 2.006], [4.632, 10.068, 2.0], [6.239, 0.804, 2.0], [7.35, 1.914, 2.0], [8.957, 3.522, 2.0], [0.804, 6.239, 2.0], [10.068, 4.632, 2.0], [3.522, 8.957, 2.0], [1.914, 7.35, 2.0], [0.806, 0.806, 2.006], [10.066, 10.066, 2.006], [1.912, 1.912, 2.006], [3.524, 3.524, 2.006], [8.176, 5.412, 5.644], [0.025, 8.129, 5.639], [8.129, 0.025, 5.639], [10.85, 2.742, 5.644], [2.699, 5.455, 5.645], [5.412, 8.176, 5.643], [2.742, 10.85, 5.644], [5.455, 2.699, 5.645], [1.362, 6.792, 7.077], [4.077, 9.513, 7.084], [1.36, 1.361, 6.918], [4.077, 4.077, 6.934], [6.794, 6.794, 6.918], [9.513, 9.513, 6.905], [6.792, 1.362, 7.077], [9.513, 4.077, 7.084], [0.0, 5.442, 8.479], [2.712, 8.154, 8.478], [-0.002, -0.002, 8.223], [2.713, 2.714, 8.253], [5.44, 5.441, 8.253], [8.155, 8.156, 8.222], [5.441, 0.0, 8.479], [8.154, 2.713, 8.478], [4.144, 6.734, 9.735], [6.887, 9.452, 9.711], [4.01, 1.42, 9.734], [6.733, 4.144, 9.734], [9.451, 6.887, 9.71], [1.267, 9.574, 9.711], [9.574, 1.267, 9.712], [1.42, 4.011, 9.735], [3.219, 4.935, 10.942], [5.957, 7.664, 10.919], [2.197, 0.489, 10.918], [4.935, 3.219, 10.942], [7.665, 5.957, 10.918], [10.364, 8.661, 10.964], [8.661, 10.364, 10.965], [0.49, 2.197, 10.919], [10.759, 8.265, 12.342], [2.636, 5.519, 13.014], [-0.11, 2.624, 13.023], [5.521, 2.632, 13.012], [8.267, 10.759, 12.343], [8.268, 5.527, 13.021], [2.627, 10.758, 13.021], [5.53, 8.265, 13.023]], "held_atoms": [0, 1, 2, 3, 4, 5, 6, 7, 8, 9, 10, 11, 12, 13, 14, 15, 16, 17, 18, 19, 20, 21, 22, 23, 24, 25, 26, 27, 28, 29, 30, 31], "kicked_atoms": [64, 73], "direction_of_the_kick": [0, 0, 1], "moves_of_over_0.2_Å_by_the_end_of_the_trial_at_17.54_eV": {"Si 51": [-0.02, 0.19, 0.18], "Si 52": [-0.19, 0.02, 0.18], "Si 56": [-0.31, -0.26, 0.26], "Si 58": [-0.05, 0.16, 0.16], "Si 59": [-0.16, 0.05, 0.15], "Si 63": [0.26, 0.31, 0.26], "Si 64": [-0.15, 0.16, 3.74], "Si 67": [-0.02, 0.03, 0.37], "Br 73": [0.21, -0.21, 5.02], "Br 75": [0.2, -0.2, 0.23]}}, "notes_on_the_results": {"doubts": ["A kick of 9.018 eV already tears Br off the Si, which stays. So the kick that the Si needs doesn't show how strongly it's held."]}, "run_times": ["r²SCAN relaxation in VASP (80 atoms): 336 s on 32 vCPUs (AMD EPYC).", "single point in VASP (r²SCAN), 8 runs (78 to 80 atoms): 59 to 628 s each on 32 vCPUs (AMD EPYC, Intel Xeon).", "single points of a free atom or molecule in VASP, in several spin states (r²SCAN), 4 runs (2 atoms): 66 to 131 s each on 16 vCPUs (AMD EPYC).", "a leg of a r²SCAN trajectory in VASP, 15 runs (80 atoms): 635 to 5,294 s each on 32 vCPUs (AMD EPYC, Intel Xeon).", "single points in VASP (r²SCAN, r²SCAN+rVV10, PBEsol, RPBE), 2 runs (78 to 80 atoms): 134 to 417 s each on 32 vCPUs (Intel Xeon).", "single points of a free atom or molecule in VASP, in several spin states (r²SCAN, r²SCAN+rVV10, PBEsol, RPBE) (2 atoms): 165 s on 16 vCPUs (AMD EPYC).", "r²SCAN single point in VASP, with Bader's charges by critic2 (80 atoms): 93 s on 32 vCPUs (AMD EPYC).", "single points in VASP (r²SCAN, HSE06), 2 runs (78 to 80 atoms): 1,334 to 1,348 s each on 32 vCPUs (Intel Xeon).", "single points of a free atom or molecule in VASP, in several spin states (r²SCAN, HSE06) (2 atoms): 105 s on 16 vCPUs (AMD EPYC)."]}